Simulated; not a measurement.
{"material": "Cmcm ZrGe₂(021) on Pnma Co₂Si(101)", "family": "joints between two conductors", "design": {"substrate": "Co2Si", "film": "ZrGe2", "fit": 1}, "method": "One abrupt interface between two stoichiometric slabs in vacuum, at 0 K, with the film strained to the substrate. Indices are on the axes of each space group's standard setting. Each crystal was relaxed beforehand in r²SCAN+rVV10 in VASP. The learned potential PET-MAD ranked its faces and endings, and with D3 chose the arrangement, and but for magnetic metals and some other magnets set the film's thinning and inner displacements and each slab's far face, which DFT holds as they are. r²SCAN+rVV10 in our DFT code (PAW, 480 eV, dipole correction) relaxed up to 6 Å on each side of the interface, and the same atoms of each slab alone, for up to three pairs of endings. The values are those of the pair with the highest work of separation less the cost of its two cuts, which is the potential's less what the bare slabs gain in DFT.", "check_against_measurements": {"summary": "The works were compared with published values for 30 pairs. The 6 pairs of solid elements, whose values rest on estimated surface energies, were 0.27 J/m² off (root mean square), but the 24 of a metal on a carbide, nitride or boride, mostly measured as liquid drops and then raised by 28% (the median by which the solid metals' calculated surface energies exceed their liquids' measured surface tensions), were 1.3 J/m² too high on average, and their differences hardly beat predicting none (1.15 against 1.26 J/m²). The work functions of 41 faces, nearly all of elements, were 0.31 eV off, and 0.11 eV too low on average. Works between other compounds, and the distance, are unchecked. About a fifth of the library was added after this comparison: most of its magnets, ordered alloys and semimetals, every crystal of over 24 atoms, and those with Pr, Nd or a noble gas.", "properties": {"work of separation": {"bar": "missed, with an error in a change of 1.18 J/m², against a bar of 0.45 and 1.44 for predicting no change", "least_change_taken_as_resolved": "1.45 J/m²"}, "contact potential": {"bar": "missed, with an error in a change of 0.41 eV, against a bar of 0.30 and 0.82 for predicting no change", "least_change_taken_as_resolved": "0.45 eV"}}}, "warnings": ["Co₂Si is taken to have no magnetic order, and so has no spin here, whether or not r²SCAN would give it a moment.", "Nothing tests how far the two crystals would react in time, or whether this interface could be grown. Other faces, endings or oxygen contents can give very different values."], "substrate": {"formula": "Co2Si", "space_group": "Pnma", "lattice_lengths_A": [4.798, 3.659, 6.982], "face": "(101)", "cells_in_the_ending": 1, "outer_planes_before_relaxing": "Co, Co₂Si at 0.5 Å, Co at 0.9 Å, Si at 1.2 Å", "on_the_relaxed_bare_face": "each element's outermost atom lies at a depth of 0.0 Å for Co and 0.1 Å for Si", "bare_work_function_eV": 4.98}, "film": {"formula": "ZrGe2", "space_group": "Cmcm", "lattice_lengths_A": [3.81, 15.131, 3.762], "face": "(021)", "cells_in_the_ending": 1, "outer_planes_before_relaxing": "Ge, Ge at 0.4 Å, Zr₂ at 1.2 Å, Ge at 2.1 Å", "on_the_relaxed_bare_face": "each element's outermost atom lies at a depth of 0.0 Å for Ge and 1.1 Å for Zr", "note": "The lattice lengths are the unstrained crystal's, and the bare levels the strained film's.", "bare_work_function_eV": 4.7}, "fit": "2 cells of ZrGe₂(021) on 2 of Co₂Si(101), with [100] along [010], in 62.0 Å² and 120 atoms; the film is strained by +0.3% and −4.0% in the plane and +1.6% along its normal", "values": {"work_of_separation_J_per_m2": 3.47, "shortest_distance_across_A": 2.25, "contact_potential_eV": -0.29}, "standard_errors": {"work_of_separation_J_per_m2": 0.08, "contact_potential_eV": 0.04, "shortest_distance_across_A": 0.02}, "definitions": {"work_of_separation_J_per_m2": "The energy to part the interface into two relaxed slabs, with the film still strained.", "shortest_distance_across_A": "The shortest distance between an atom of the substrate and one of the film.", "contact_potential_eV": "The film's work function less the substrate's, on the bare faces that join.", "standard_errors": "Rough allowances for tied endings, a field in a slab, charge in r²SCAN's bands or a semimetal's gap on the k-mesh. They aren't statistical, and leave out the method's own error."}, "search": ["the learned potential PET-MAD, with D3's dispersion, relaxed 48 placings of 3 pairs of endings, and has a work of separation of 3.74 J/m² for this one", "Co₂Si ends, before relaxing and in one cell of its face, in Co, Co₂Si at 0.5 Å, Co at 0.9 Å, Si at 1.2 Å", "ZrGe₂ ends, before relaxing and in one cell of its face, in Ge, Ge at 0.4 Å, Zr₂ at 1.2 Å, Ge at 2.1 Å"], "other_endings": ["in the same DFT with Co₂Si ending in Si, Co at 0.3 Å, Co₂Si at 0.7 Å, Co at 1.2 Å, which ranks 0.08 J/m² behind: contact potential −0.21 eV and work of separation 3.32 J/m², with a bare work function of 4.91 eV for Co₂Si and Ge–Co nearest across (its joined cell's furthest atom, of Ge, moved 1.08 Å)", "in the same DFT with Co₂Si ending in Co₂Si, Co at 0.5 Å, Si at 0.8 Å, Si at 1.6 Å, which ranks 0.59 J/m² behind: contact potential −0.03 eV and work of separation 3.06 J/m², with a bare work function of 4.73 eV for Co₂Si and Ge–Co nearest across (its joined cell's furthest atom, of Ge, moved 0.70 Å)", "another pair of endings ties with the first, in this ranking or in the potential's alone, so its values could have come first"], "bonding": "shortest distance across 2.25 Å (Ge–Co, the film's atom first); contacts within 1.17 times their covalent radii and 0.7 Å of both atoms' shortest: Ge–Co 19.4 per nm² at 2.25–2.58 Å, Zr–Co 6.5 per nm² at 2.79–2.89 Å, Zr–Si 3.2 per nm² at 2.91 Å", "structure": {"cell_A": [[3.659, 0.0, 0.0], [0.0, 16.944, 0.0], [0.0, 0.0, 38.4]], "symbols": "Co Si Co Co Co Si Si Co Co Co Si Co Co Si Co Co Co Si Si Co Co Co Si Co Co Si Co Co Co Si Si Co Co Co Si Co Co Si Co Co Co Si Si Co Co Co Si Co Co Si Co Co Co Si Si Co Co Co Si Co Co Si Co Co Co Si Si Co Co Co Si Co Ge Ge Zr Zr Ge Ge Ge Ge Zr Zr Ge Ge Ge Ge Zr Zr Ge Ge Ge Ge Zr Zr Ge Ge Ge Ge Zr Zr Ge Ge Ge Ge Zr Zr Ge Ge Ge Ge Zr Zr Ge Ge Ge Ge Zr Zr Ge Ge", "substrate_atoms": 72, "positions_from_the_learned_potential_A": [[0.91, 1.48, 7.0], [2.74, 5.41, 7.19], [0.91, 6.7, 7.31], [2.75, 0.11, 7.37], [0.91, 4.08, 7.55], [2.74, 2.57, 7.72], [0.92, 0.01, 8.73], [2.74, 6.84, 9.04], [0.91, 2.36, 9.28], [2.74, 4.2, 9.33], [0.92, 5.53, 9.47], [2.74, 0.71, 9.86], [0.91, 7.47, 10.73], [2.74, 2.67, 11.04], [0.91, 3.98, 11.17], [2.74, 5.8, 11.23], [0.92, 1.37, 11.52], [2.74, 8.1, 11.86], [0.94, 5.79, 12.61], [2.78, 4.07, 12.94], [0.92, 8.1, 13.23], [2.76, 1.46, 13.27], [0.95, 2.79, 13.41], [2.79, 6.41, 13.77], [1.04, 4.73, 14.65], [2.76, 8.38, 14.94], [0.93, 1.25, 15.12], [2.87, 3.07, 15.16], [0.97, 7.06, 15.41], [2.91, 5.38, 15.82], [1.09, 3.05, 16.57], [2.75, 1.34, 16.88], [1.14, 5.38, 17.21], [2.82, 7.28, 17.19], [0.89, 0.06, 17.15], [2.97, 3.65, 17.68], [0.91, 9.95, 7.0], [2.74, 13.88, 7.19], [0.91, 15.17, 7.31], [2.75, 8.58, 7.37], [0.91, 12.56, 7.55], [2.74, 11.04, 7.72], [0.92, 8.48, 8.73], [2.74, 15.31, 9.04], [0.91, 10.83, 9.28], [2.74, 12.67, 9.33], [0.92, 14.0, 9.47], [2.74, 9.18, 9.86], [0.91, 15.94, 10.73], [2.74, 11.14, 11.04], [0.91, 12.46, 11.17], [2.74, 14.27, 11.23], [0.92, 9.84, 11.52], [2.74, 16.57, 11.86], [0.89, 14.27, 12.61], [2.7, 12.54, 12.94], [0.9, 16.57, 13.23], [2.73, 9.93, 13.27], [0.88, 11.26, 13.4], [2.7, 14.88, 13.77], [0.79, 13.2, 14.64], [2.73, 16.86, 14.95], [0.9, 9.72, 15.12], [2.62, 11.54, 15.16], [0.86, 15.54, 15.41], [2.58, 13.85, 15.82], [0.73, 11.53, 16.57], [2.74, 9.81, 16.88], [0.68, 13.85, 17.21], [2.67, 15.75, 17.19], [0.95, 8.53, 17.15], [2.51, 12.12, 17.68], [1.82, 9.16, 31.4], [1.82, 13.1, 31.11], [3.64, 7.32, 30.23], [3.64, 10.98, 30.07], [3.65, 13.78, 29.44], [1.82, 8.94, 28.91], [1.82, 11.34, 28.06], [3.65, 6.24, 27.61], [3.65, 9.01, 26.85], [3.65, 12.75, 26.6], [1.82, 7.05, 25.9], [1.82, 10.53, 25.52], [1.82, 12.91, 24.58], [3.65, 7.91, 24.2], [0.03, 10.68, 23.48], [1.78, 5.95, 23.23], [1.83, 8.73, 22.47], [1.96, 12.18, 22.08], [3.55, 6.11, 21.19], [0.03, 9.62, 20.75], [0.24, 12.42, 20.07], [1.69, 7.64, 19.81], [1.98, 10.37, 19.07], [2.31, 14.13, 18.75], [3.65, 0.69, 31.4], [3.65, 4.62, 31.11], [1.82, 15.8, 30.23], [1.81, 2.51, 30.07], [1.82, 5.31, 29.44], [3.64, 0.47, 28.91], [3.64, 2.87, 28.06], [1.82, 14.71, 27.61], [1.82, 0.54, 26.85], [1.82, 4.28, 26.6], [3.65, 15.52, 25.9], [3.65, 2.06, 25.52], [3.65, 4.44, 24.58], [1.82, 16.39, 24.2], [1.77, 2.21, 23.48], [0.03, 14.42, 23.23], [3.64, 0.26, 22.48], [3.51, 3.7, 22.08], [1.91, 14.58, 21.19], [1.79, 1.16, 20.75], [1.58, 3.95, 20.08], [0.11, 16.12, 19.81], [3.49, 1.91, 19.07], [3.17, 5.66, 18.75]], "relaxed_positions_A": [[0.91, 1.48, 7.0], [2.74, 5.41, 7.19], [0.91, 6.7, 7.31], [2.75, 0.11, 7.37], [0.91, 4.08, 7.55], [2.74, 2.57, 7.72], [0.92, 0.01, 8.73], [2.74, 6.84, 9.04], [0.91, 2.36, 9.28], [2.74, 4.2, 9.33], [0.92, 5.53, 9.47], [2.74, 0.71, 9.86], [0.91, 7.47, 10.73], [2.74, 2.67, 11.04], [0.91, 3.98, 11.17], [2.74, 5.8, 11.23], [0.92, 1.37, 11.52], [2.74, 8.1, 11.86], [0.94, 5.79, 12.62], [2.78, 4.08, 12.94], [0.93, 8.1, 13.24], [2.77, 1.47, 13.27], [0.95, 2.79, 13.42], [2.79, 6.43, 13.78], [1.04, 4.74, 14.65], [2.77, 8.4, 14.96], [0.92, 1.26, 15.13], [2.88, 3.09, 15.18], [0.98, 7.07, 15.43], [2.9, 5.4, 15.83], [1.1, 3.04, 16.61], [2.76, 1.34, 16.9], [1.15, 5.36, 17.22], [2.81, 7.29, 17.21], [0.89, 0.07, 17.19], [2.98, 3.67, 17.7], [0.91, 9.95, 7.0], [2.74, 13.88, 7.19], [0.91, 15.17, 7.31], [2.75, 8.58, 7.37], [0.91, 12.56, 7.55], [2.74, 11.04, 7.72], [0.92, 8.48, 8.73], [2.74, 15.31, 9.04], [0.91, 10.83, 9.28], [2.74, 12.67, 9.33], [0.92, 14.0, 9.47], [2.74, 9.18, 9.86], [0.91, 15.94, 10.73], [2.74, 11.14, 11.04], [0.91, 12.46, 11.17], [2.74, 14.27, 11.23], [0.92, 9.84, 11.52], [2.74, 16.57, 11.86], [0.89, 14.27, 12.62], [2.71, 12.55, 12.94], [0.9, 16.58, 13.24], [2.72, 9.94, 13.27], [0.88, 11.26, 13.42], [2.7, 14.9, 13.78], [0.79, 13.21, 14.65], [2.72, 16.87, 14.96], [0.91, 9.74, 15.12], [2.61, 11.56, 15.18], [0.85, 15.54, 15.43], [2.58, 13.87, 15.83], [0.73, 11.51, 16.6], [2.73, 9.81, 16.9], [0.68, 13.83, 17.22], [2.68, 15.76, 17.21], [0.93, 8.55, 17.19], [2.51, 12.14, 17.7], [1.82, 9.22, 31.46], [1.83, 13.16, 31.16], [3.65, 7.38, 30.28], [3.65, 11.04, 30.13], [3.65, 13.84, 29.5], [1.82, 9.0, 28.97], [1.82, 11.4, 28.12], [3.65, 6.3, 27.67], [3.65, 9.07, 26.9], [3.65, 12.81, 26.66], [1.82, 7.11, 25.95], [1.82, 10.59, 25.58], [1.82, 12.97, 24.64], [3.65, 7.97, 24.26], [0.04, 10.74, 23.53], [1.78, 6.0, 23.28], [1.84, 8.78, 22.53], [1.95, 12.24, 22.14], [3.56, 6.14, 21.22], [0.03, 9.67, 20.8], [0.22, 12.45, 20.1], [1.71, 7.67, 19.85], [2.0, 10.42, 19.1], [2.29, 14.15, 18.76], [3.65, 0.75, 31.46], [3.66, 4.68, 31.16], [1.82, 15.86, 30.28], [1.82, 2.57, 30.13], [1.82, 5.37, 29.5], [3.65, 0.53, 28.97], [3.65, 2.93, 28.12], [1.82, 14.77, 27.67], [1.82, 0.6, 26.9], [1.82, 4.34, 26.66], [3.65, 15.58, 25.95], [3.65, 2.12, 25.58], [3.65, 4.5, 24.64], [1.82, 16.45, 24.26], [1.78, 2.27, 23.53], [0.03, 14.48, 23.28], [3.64, 0.31, 22.53], [3.53, 3.77, 22.14], [1.91, 14.61, 21.22], [1.78, 1.2, 20.8], [1.6, 3.98, 20.1], [0.1, 16.15, 19.85], [3.47, 1.95, 19.11], [3.19, 5.68, 18.76]], "largest_force_eV_per_A": 0.016}, "notes_on_the_results": {"warnings": ["Co₂Si relaxed to a volume 6% under that of the measured structure from which it started."]}, "run_times": ["structure search with the learned potential PET-MAD and D3 (120 atoms): 297 s on 16 vCPUs (AMD EPYC).", "r²SCAN+rVV10 relaxation of a slab in our DFT code, 7 runs (48 to 120 atoms): 94 to 1,023 s each on 16 vCPUs (AMD EPYC, Intel Xeon).", "r²SCAN+rVV10 single point of a slab in our DFT code, 7 runs (48 to 120 atoms): 46 to 379 s each on 16 vCPUs (AMD EPYC)."]}